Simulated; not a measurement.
{"formula": "Sc6ZrS8", "space_group": "Fm-3m", "property": "orbital make-up of the electronic states", "method": {"name": "r²SCAN, with Löwdin's projections of the states", "program": "our DFT code", "known_error": "In our tests on 61 crystals, our DFT code and VASP agreed within 0.05 eV on a centre and 1 point on a share nine times in ten, but another choice of orbitals often changes a share by 10 to 60% of itself, and typically moves a centre by 0.1 eV, or by 0.3 for an early metal's d and 0.7 for a metal's p."}, "notes": ["Our DFT code projects the states on free atoms' orbitals, made orthogonal by Löwdin's method, and our own script averages over energy, so counts and shares are approximate.", "A shell's centre is the mean energy of the middle 80% of its filled states, over all its element's atoms, and its marks are the means around their 10% and 90% points. Its count includes its share of the bonds, so a formally empty shell has one too.", "Energies are from the Fermi level, and states are counted down to −17 eV. A shell may have gaps between its marks, so its centre is a mean and needn't be a level. Weight in a distant band can pull a mark far out, and the centre too.", "Densities of states are of both spins, and are converged to about 5%, except beside narrow peaks and in dips. Those at the Fermi level are averaged over about 0.1 eV, so beside a steep edge they take in its tail.", "The rest of the states lies in shells that aren't named, such as most elements' outer s, or in no orbital, as between the atoms. Most metals' empty p shells aren't projected on, so their neighbours' counts and shares take in part of that weight.", "The d shell of Sc is wide enough to take in part of the neighbours' states, so its weight in the filled states and at the Fermi level can be too high."], "values": {"filled_shells": {"Sc 3d": {"electrons_per_atom": 1.9, "centre_eV": null, "lower_mark_eV": null, "upper_mark_eV": -0.3}, "Zr 4d": {"electrons_per_atom": 3.0, "centre_eV": null, "lower_mark_eV": null, "upper_mark_eV": -0.2}, "S 3p": {"electrons_per_atom": 4.7, "centre_eV": -5.19, "lower_mark_eV": -6.7, "upper_mark_eV": -3.8}}, "states_at_the_fermi_level_per_eV_per_atom": 0.48, "mean_states_per_eV_per_atom_in_ranges_from_the_fermi_level": {"−1.5 to 0 eV": 0.26, "−0.3 to 0 eV": 0.43, "0 to 0.3 eV": 0.56, "0 to 1.5 eV": 0.8}, "shares_at_the_fermi_level_percent": {"Sc 3d": 63, "Zr 4d": 23, "S 3p": 8, "the rest": 6}, "states_at_the_fermi_level_per_eV_per_atom_of_its_element": {"Sc 3d": 0.75, "Zr 4d": 1.63, "S 3p": 0.074}}, "structure": {"cell": {"a": 10.374}, "sites": [["Sc", "24d", 0, 0.25, 0.25], ["Zr", "4a", 0, 0, 0], ["S", "8c", 0.25, 0.25, 0.25], ["S", "24e", 0.2533, 0, 0]], "relaxed_in": "r²SCAN", "starting_structure": "a calculated one from the Alexandria database"}, "ground_state": {"method": "r²SCAN", "program": "our DFT code", "energy_above_hull_meV_per_atom": 38, "magnetic_order": "none"}, "notes_on_the_results": {"notes": ["Part of Sc 3d lies far down, among the s bands, which pull its lower mark down to −10.1 eV, and can pull its centre too, which comes out at −3.83 eV, so neither is given as a value.", "Part of Zr 4d lies far down, among the s bands, which pull its lower mark down to −10.3 eV, and can pull its centre too, which comes out at −3.76 eV, so neither is given as a value.", "Within 1.5 eV of the Fermi level the density of states, per eV and atom and averaged over about 0.1 eV, is highest (1.62) at the upper end of that range. Within 1.5 eV of the Fermi level it is lowest (0.088) at the lower end of that range."]}, "run_times": {"this_property": ["Our DFT code, r²SCAN single point with density of states (15 atoms, 6×6×6 k-mesh, 11×11×11 k-mesh for the density of states): 12 s on 16 vCPUs (AMD EPYC)."]}}